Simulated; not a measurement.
{"material": "R-3c Ti₂O₃(01-12) on R-3c LaCuO₃(10-14)", "family": "joints between two conductors", "design": {"substrate": "LaCuO3", "film": "Ti2O3", "fit": 1}, "method": "One abrupt interface between two stoichiometric slabs in vacuum, at 0 K, with the film strained to the substrate. Indices are on the axes of each space group's standard setting. Each crystal was relaxed beforehand in r²SCAN+rVV10 in VASP. The learned potential PET-MAD ranked its faces and endings, and with D3 chose the arrangement, and but for magnetic metals and some other magnets set the film's thinning and inner displacements and each slab's far face, which DFT holds as they are. r²SCAN+rVV10 in our DFT code (PAW, 480 eV, dipole correction) relaxed up to 6 Å on each side of the interface, and the same atoms of each slab alone, for up to three pairs of endings. The values are those of the pair with the highest work of separation less the cost of its two cuts, which is the potential's less what the bare slabs gain in DFT.", "check_against_measurements": {"summary": "The works were compared with published values for 30 pairs. The 6 pairs of solid elements, whose values rest on estimated surface energies, were 0.27 J/m² off (root mean square), but the 24 of a metal on a carbide, nitride or boride, mostly measured as liquid drops and then raised by 28% (the median by which the solid metals' calculated surface energies exceed their liquids' measured surface tensions), were 1.3 J/m² too high on average, and their differences hardly beat predicting none (1.15 against 1.26 J/m²). The work functions of 41 faces, nearly all of elements, were 0.31 eV off, and 0.11 eV too low on average. Works between other compounds, and the distance, are unchecked. About a fifth of the library was added after this comparison: most of its magnets, ordered alloys and semimetals, every crystal of over 24 atoms, and those with Pr, Nd or a noble gas.", "properties": {"work of separation": {"bar": "missed, with an error in a change of 1.18 J/m², against a bar of 0.45 and 1.44 for predicting no change", "least_change_taken_as_resolved": "1.45 J/m²"}, "contact potential": {"bar": "missed, with an error in a change of 0.41 eV, against a bar of 0.30 and 0.82 for predicting no change", "least_change_taken_as_resolved": "0.45 eV"}}}, "warnings": ["Nothing tests how far the two crystals would react in time, or whether this interface could be grown. Other faces, endings or oxygen contents can give very different values."], "caution": "Some of these results are doubtful; see the notes after them.", "substrate": {"formula": "LaCuO3", "space_group": "R-3c", "lattice_lengths_A": [5.47, 5.47, 13.144], "face": "(10-14)", "cells_in_the_ending": 1, "outer_planes_before_relaxing": "O₂, La₂Cu₂O₂ at 1.5 Å, O₄ at 2.8 Å (the cut goes through a plane of O₄, and leaves it partly filled, with O₂)", "on_the_relaxed_bare_face": "each element's outermost atom lies at a depth of 0.0 Å for O, 1.0 Å for Cu and 1.0 Å for La", "bare_work_function_eV": 5.97}, "film": {"formula": "Ti2O3", "space_group": "R-3c", "lattice_lengths_A": [5.09, 5.09, 13.769], "face": "(01-12)", "cells_in_the_ending": 1, "outer_planes_before_relaxing": "O₂, Ti₂ at 0.5 Å, O₂ at 1.2 Å, Ti₂ at 1.9 Å", "on_the_relaxed_bare_face": "each element's outermost atom lies at a depth of 0.0 Å for O and 0.5 Å for Ti", "note": "The lattice lengths are the unstrained crystal's, and the bare levels the strained film's.", "bare_work_function_eV": 2.95}, "fit": "3 cells of Ti₂O₃(01-12) on 2 of LaCuO₃(10-14), with [01-1-1] along [1-210], in 84.1 Å² and 220 atoms; the film is strained by +0.7% and +0.4% in the plane and −0.3% along its normal", "values": {"work_of_separation_J_per_m2": 4.33, "shortest_distance_across_A": 1.68, "contact_potential_eV": -3.01}, "standard_errors": {}, "definitions": {"work_of_separation_J_per_m2": "The energy to part the interface into two relaxed slabs, with the film still strained.", "shortest_distance_across_A": "The shortest distance between an atom of the substrate and one of the film.", "contact_potential_eV": "The film's work function less the substrate's, on the bare faces that join."}, "search": ["the learned potential PET-MAD, with D3's dispersion, relaxed 48 placings of 2 pairs of endings, and has a work of separation of 4.70 J/m² for this one", "LaCuO₃ ends, before relaxing and in one cell of its face, in O₂, La₂Cu₂O₂ at 1.5 Å, O₄ at 2.8 Å (the cut goes through a plane of O₄, and leaves it partly filled, with O₂)", "Ti₂O₃ ends, before relaxing and in one cell of its face, in O₂, Ti₂ at 0.5 Å, O₂ at 1.2 Å, Ti₂ at 1.9 Å"], "other_endings": ["in the same DFT with LaCuO₃ ending in O₂, La₂Cu₂O₂ at 1.2 Å, O₄ at 2.6 Å (the cut goes through a plane of O₄, and leaves it partly filled, with O₂), which ranks 0.27 J/m² behind: contact potential −3.01 eV and work of separation 3.95 J/m², with a bare work function of 5.96 eV for LaCuO₃ and Ti–O nearest across (its joined cell's furthest atom, of O, moved 2.87 Å; less sure, for a rearranged joined cell and the start of a reaction or of mixing)"], "bonding": "shortest distance across 1.68 Å (Ti–O, the film's atom first); contacts within 1.17 times their covalent radii and 0.7 Å of both atoms' shortest: Ti–O 9.5 per nm² at 1.68–1.89 Å", "structure": {"cell_A": [[5.47, 0.0, 0.0], [0.0, 15.373, 0.0], [0.0, 0.0, 43.2]], "symbols": "O O La La Cu Cu O O O O O O La La Cu Cu O O O O O O La La Cu Cu O O O O O O La La Cu Cu O O O O O O La La Cu Cu O O O O O O La La Cu Cu O O O O O O La La Cu Cu O O O O O O La La Cu Cu O O O O O O La La Cu Cu O O O O O O La La Cu Cu O O O O O O Ti Ti O O Ti Ti O O O O Ti Ti O O Ti Ti O O O O Ti Ti O O Ti Ti O O O O Ti Ti O O Ti Ti O O O O Ti Ti O O Ti Ti O O O O Ti Ti O O Ti Ti O O O O Ti Ti O O Ti Ti O O O O Ti Ti O O Ti Ti O O O O Ti Ti O O Ti Ti O O O O Ti Ti O O Ti Ti O O O O Ti Ti O O Ti Ti O O O O Ti Ti O O Ti Ti O O", "substrate_atoms": 100, "positions_from_the_learned_potential_A": [[4.43, 3.68, 7.42], [4.43, 15.32, 7.46], [5.31, 5.65, 8.45], [5.38, 1.81, 8.52], [2.83, 3.72, 8.4], [2.81, 7.59, 8.4], [2.88, 5.66, 8.52], [2.45, 1.82, 8.46], [1.28, 7.43, 9.5], [4.1, 3.58, 9.95], [1.38, 3.9, 9.63], [4.01, 0.06, 10.05], [2.73, 1.82, 11.15], [2.7, 5.65, 11.08], [0.02, 7.6, 11.15], [0.0, 3.75, 11.17], [0.28, 1.84, 11.17], [5.24, 5.68, 11.12], [4.01, 3.59, 12.46], [1.5, 7.4, 12.33], [4.23, 0.11, 12.62], [1.24, 3.95, 12.62], [0.0, 5.72, 13.84], [0.0, 1.87, 13.84], [2.73, 3.79, 13.84], [2.73, 7.64, 13.84], [2.99, 5.72, 13.84], [2.48, 1.87, 13.84], [1.32, 7.38, 15.28], [4.15, 3.68, 15.22], [1.47, 3.97, 15.38], [4.0, 0.17, 15.46], [2.74, 1.93, 16.44], [2.76, 5.71, 16.37], [0.02, 0.01, 16.64], [5.46, 3.84, 16.69], [0.24, 1.93, 16.74], [5.23, 5.76, 16.77], [3.97, 3.69, 18.16], [1.3, 7.56, 18.82], [4.24, 0.29, 18.63], [1.29, 4.04, 18.36], [5.33, 5.84, 19.17], [0.05, 2.05, 19.18], [2.71, 3.99, 19.62], [2.74, 0.13, 19.64], [1.5, 4.96, 20.97], [1.3, 0.29, 20.82], [4.15, 3.57, 20.94], [4.49, 14.07, 21.32], [4.43, 11.36, 7.42], [4.43, 7.63, 7.46], [5.31, 13.34, 8.45], [5.38, 9.49, 8.52], [2.83, 11.41, 8.4], [2.81, 15.28, 8.4], [2.88, 13.35, 8.52], [2.45, 9.51, 8.46], [1.28, 15.12, 9.5], [4.1, 11.26, 9.95], [1.38, 11.59, 9.63], [4.01, 7.75, 10.05], [2.73, 9.51, 11.15], [2.7, 13.33, 11.08], [0.02, 15.29, 11.15], [0.0, 11.44, 11.17], [0.28, 9.53, 11.17], [5.24, 13.36, 11.12], [4.01, 11.28, 12.46], [1.5, 15.09, 12.33], [4.23, 7.8, 12.62], [1.24, 11.64, 12.62], [0.0, 13.4, 13.84], [0.0, 9.56, 13.84], [2.73, 11.48, 13.84], [2.73, 15.32, 13.84], [2.99, 13.4, 13.84], [2.48, 9.56, 13.84], [1.3, 15.17, 15.09], [4.22, 11.32, 15.09], [1.47, 11.71, 15.32], [4.0, 7.76, 15.25], [2.74, 9.55, 16.31], [2.71, 13.48, 16.35], [5.44, 7.64, 16.63], [5.46, 11.5, 16.56], [0.32, 9.51, 16.57], [5.16, 13.47, 16.71], [3.9, 11.06, 17.68], [1.54, 15.3, 17.9], [4.07, 7.81, 18.08], [1.28, 11.64, 18.09], [0.2, 13.66, 19.2], [5.47, 9.69, 19.05], [2.87, 11.73, 19.03], [2.82, 7.97, 19.7], [2.25, 13.1, 20.18], [1.43, 10.09, 21.06], [4.46, 11.67, 20.11], [4.15, 8.49, 20.91], [2.08, 9.0, 35.78], [4.81, 9.87, 35.78], [3.11, 5.4, 35.23], [0.37, 8.34, 35.22], [4.27, 7.17, 34.74], [1.53, 6.57, 34.75], [2.67, 8.16, 34.02], [5.4, 10.7, 34.02], [3.59, 9.9, 33.43], [0.86, 8.97, 33.43], [0.01, 6.4, 32.12], [2.74, 7.34, 32.12], [0.91, 8.13, 31.61], [3.65, 10.74, 31.62], [2.03, 9.76, 30.95], [4.75, 9.11, 30.95], [0.38, 5.57, 30.25], [3.11, 8.14, 30.25], [1.27, 7.34, 29.78], [4.01, 6.4, 29.78], [3.12, 8.97, 28.41], [0.38, 9.9, 28.41], [4.01, 10.73, 27.94], [1.28, 8.16, 27.94], [5.12, 7.2, 27.27], [2.39, 6.56, 27.27], [3.5, 8.16, 26.56], [0.76, 10.75, 26.55], [4.4, 9.9, 26.07], [1.65, 8.98, 26.08], [0.77, 6.4, 24.76], [3.52, 7.27, 24.77], [1.65, 8.06, 24.3], [4.41, 5.61, 24.29], [2.78, 9.64, 23.58], [0.08, 9.04, 23.53], [1.31, 5.54, 22.58], [4.02, 8.07, 22.59], [2.2, 7.23, 22.59], [4.93, 6.39, 22.52], [2.08, 14.13, 35.78], [4.81, 14.99, 35.78], [3.11, 10.52, 35.23], [0.37, 13.47, 35.22], [4.27, 12.29, 34.74], [1.53, 11.7, 34.75], [2.67, 13.29, 34.02], [5.4, 0.46, 34.02], [3.59, 15.03, 33.43], [0.86, 14.09, 33.43], [0.01, 11.52, 32.12], [2.74, 12.47, 32.12], [0.91, 13.25, 31.61], [3.65, 0.49, 31.62], [2.03, 14.89, 30.95], [4.75, 14.23, 30.95], [0.38, 10.7, 30.25], [3.11, 13.27, 30.25], [1.27, 12.46, 29.78], [4.01, 11.53, 29.78], [3.12, 14.09, 28.41], [0.38, 15.03, 28.41], [4.01, 0.48, 27.94], [1.28, 13.29, 27.94], [5.11, 12.33, 27.31], [2.37, 11.67, 27.32], [3.49, 13.28, 26.61], [0.75, 0.48, 26.56], [4.36, 15.07, 26.05], [1.65, 14.09, 26.09], [0.62, 11.6, 24.83], [3.35, 12.39, 24.9], [1.57, 13.33, 24.21], [4.2, 10.88, 24.29], [2.68, 14.94, 23.58], [0.18, 14.47, 23.7], [1.13, 10.59, 22.63], [3.58, 12.63, 21.42], [2.03, 12.29, 22.71], [4.77, 11.38, 22.65], [2.08, 3.88, 35.78], [4.81, 4.74, 35.78], [3.11, 0.28, 35.23], [0.37, 3.22, 35.22], [4.27, 2.04, 34.74], [1.53, 1.45, 34.75], [2.67, 3.04, 34.02], [5.4, 5.58, 34.02], [3.59, 4.78, 33.43], [0.86, 3.84, 33.43], [0.01, 1.27, 32.12], [2.74, 2.22, 32.12], [0.91, 3.0, 31.61], [3.65, 5.61, 31.62], [2.03, 4.64, 30.95], [4.75, 3.98, 30.95], [0.38, 0.45, 30.25], [3.11, 3.02, 30.25], [1.27, 2.21, 29.78], [4.01, 1.28, 29.78], [3.12, 3.84, 28.41], [0.38, 4.78, 28.41], [4.01, 5.6, 27.94], [1.28, 3.04, 27.94], [5.12, 2.08, 27.3], [2.37, 1.42, 27.28], [3.5, 2.99, 26.56], [0.75, 5.6, 26.58], [4.39, 4.76, 26.08], [1.67, 3.86, 26.08], [0.72, 1.41, 24.85], [3.47, 2.17, 24.78], [1.61, 2.94, 24.32], [4.25, 0.38, 24.17], [2.84, 4.56, 23.52], [0.09, 4.03, 23.52], [1.18, 0.52, 22.54], [3.95, 3.06, 22.59], [2.13, 2.2, 22.6], [4.86, 1.37, 22.6]], "relaxed_positions_A": [[4.43, 3.68, 7.42], [4.43, 15.32, 7.46], [5.31, 5.65, 8.45], [5.38, 1.81, 8.52], [2.83, 3.72, 8.4], [2.81, 7.59, 8.4], [2.88, 5.66, 8.52], [2.45, 1.82, 8.46], [1.28, 7.43, 9.5], [4.1, 3.58, 9.95], [1.38, 3.9, 9.63], [4.01, 0.06, 10.05], [2.73, 1.82, 11.15], [2.7, 5.65, 11.08], [0.02, 7.6, 11.15], [0.0, 3.75, 11.17], [0.28, 1.84, 11.17], [5.24, 5.68, 11.12], [4.01, 3.59, 12.46], [1.5, 7.4, 12.33], [4.23, 0.11, 12.62], [1.24, 3.95, 12.62], [0.0, 5.72, 13.84], [0.0, 1.87, 13.84], [2.73, 3.79, 13.84], [2.73, 7.64, 13.84], [2.99, 5.72, 13.84], [2.48, 1.87, 13.84], [1.32, 7.4, 15.29], [4.13, 3.7, 15.18], [1.45, 3.96, 15.41], [3.99, 0.17, 15.45], [2.72, 1.92, 16.46], [2.77, 5.71, 16.39], [0.0, 0.01, 16.66], [5.46, 3.84, 16.69], [0.22, 1.92, 16.72], [5.27, 5.76, 16.76], [3.99, 3.73, 18.07], [1.28, 7.57, 18.82], [4.24, 0.3, 18.62], [1.3, 4.01, 18.46], [5.36, 5.82, 19.19], [0.02, 2.06, 19.21], [2.73, 3.92, 19.66], [2.74, 0.22, 19.65], [1.45, 5.07, 21.04], [1.29, 0.38, 20.79], [4.14, 3.6, 20.95], [4.58, 14.1, 21.36], [4.43, 11.36, 7.42], [4.43, 7.63, 7.46], [5.31, 13.34, 8.45], [5.38, 9.49, 8.52], [2.83, 11.41, 8.4], [2.81, 15.28, 8.4], [2.88, 13.35, 8.52], [2.45, 9.51, 8.46], [1.28, 15.12, 9.5], [4.1, 11.26, 9.95], [1.38, 11.59, 9.63], [4.01, 7.75, 10.05], [2.73, 9.51, 11.15], [2.7, 13.33, 11.08], [0.02, 15.29, 11.15], [0.0, 11.44, 11.17], [0.28, 9.53, 11.17], [5.24, 13.36, 11.12], [4.01, 11.28, 12.46], [1.5, 15.09, 12.33], [4.23, 7.8, 12.62], [1.24, 11.64, 12.62], [0.0, 13.4, 13.84], [0.0, 9.56, 13.84], [2.73, 11.48, 13.84], [2.73, 15.32, 13.84], [2.99, 13.4, 13.84], [2.48, 9.56, 13.84], [1.29, 15.17, 15.07], [4.2, 11.31, 15.1], [1.46, 11.71, 15.33], [4.0, 7.75, 15.23], [2.73, 9.55, 16.32], [2.71, 13.49, 16.35], [5.44, 7.64, 16.65], [5.45, 11.49, 16.59], [0.31, 9.51, 16.58], [5.13, 13.47, 16.73], [3.88, 11.06, 17.73], [1.55, 15.29, 17.88], [4.04, 7.78, 18.05], [1.27, 11.64, 18.15], [0.22, 13.68, 19.21], [5.45, 9.69, 19.07], [2.86, 11.74, 19.09], [2.81, 7.97, 19.72], [2.3, 13.18, 20.2], [1.44, 10.14, 21.06], [4.44, 11.69, 20.15], [4.13, 8.5, 20.93], [2.1, 9.03, 35.82], [4.84, 9.89, 35.83], [3.13, 5.43, 35.27], [0.4, 8.37, 35.26], [4.29, 7.2, 34.79], [1.55, 6.6, 34.8], [2.69, 8.19, 34.06], [5.43, 10.73, 34.06], [3.61, 9.93, 33.48], [0.88, 8.99, 33.47], [0.04, 6.42, 32.16], [2.77, 7.37, 32.16], [0.94, 8.15, 31.66], [3.67, 10.77, 31.66], [2.05, 9.79, 30.99], [4.77, 9.13, 30.99], [0.4, 5.6, 30.29], [3.14, 8.17, 30.29], [1.29, 7.37, 29.83], [4.04, 6.43, 29.82], [3.14, 8.99, 28.45], [0.4, 9.93, 28.45], [4.03, 10.76, 27.98], [1.3, 8.19, 27.99], [5.15, 7.22, 27.31], [2.41, 6.59, 27.31], [3.54, 8.18, 26.6], [0.78, 10.77, 26.58], [4.42, 9.93, 26.11], [1.69, 9.0, 26.12], [0.75, 6.44, 24.83], [3.5, 7.33, 24.83], [1.59, 8.12, 24.33], [4.33, 5.64, 24.31], [2.77, 9.68, 23.6], [0.06, 9.11, 23.57], [1.27, 5.58, 22.66], [3.98, 8.14, 22.63], [2.15, 7.29, 22.66], [4.89, 6.45, 22.62], [2.1, 14.15, 35.82], [4.84, 15.02, 35.83], [3.13, 10.55, 35.27], [0.4, 13.49, 35.26], [4.29, 12.32, 34.79], [1.55, 11.73, 34.8], [2.69, 13.31, 34.06], [5.43, 0.48, 34.06], [3.61, 15.06, 33.48], [0.88, 14.12, 33.47], [0.04, 11.55, 32.16], [2.77, 12.49, 32.16], [0.94, 13.28, 31.66], [3.67, 0.52, 31.66], [2.05, 14.91, 30.99], [4.77, 14.26, 30.99], [0.4, 10.73, 30.29], [3.14, 13.3, 30.29], [1.29, 12.49, 29.83], [4.04, 11.55, 29.82], [3.14, 14.12, 28.45], [0.4, 15.05, 28.45], [4.03, 0.51, 27.98], [1.3, 13.31, 27.99], [5.13, 12.36, 27.34], [2.39, 11.7, 27.34], [3.52, 13.32, 26.62], [0.78, 0.5, 26.59], [4.4, 15.08, 26.11], [1.69, 14.13, 26.14], [0.66, 11.63, 24.87], [3.4, 12.44, 24.94], [1.57, 13.34, 24.24], [4.2, 10.88, 24.3], [2.7, 14.97, 23.6], [0.18, 14.49, 23.76], [1.15, 10.63, 22.64], [3.62, 12.69, 21.47], [2.05, 12.34, 22.73], [4.79, 11.43, 22.68], [2.1, 3.9, 35.82], [4.84, 4.77, 35.83], [3.13, 0.3, 35.27], [0.4, 3.24, 35.26], [4.29, 2.07, 34.79], [1.55, 1.48, 34.8], [2.69, 3.07, 34.06], [5.43, 5.61, 34.06], [3.61, 4.81, 33.48], [0.88, 3.87, 33.47], [0.04, 1.3, 32.16], [2.77, 2.24, 32.16], [0.94, 3.03, 31.66], [3.67, 5.64, 31.66], [2.05, 4.67, 30.99], [4.77, 4.01, 30.99], [0.4, 0.48, 30.29], [3.14, 3.05, 30.29], [1.29, 2.24, 29.83], [4.04, 1.31, 29.82], [3.14, 3.87, 28.45], [0.4, 4.81, 28.45], [4.03, 5.63, 27.98], [1.3, 3.06, 27.99], [5.14, 2.11, 27.33], [2.4, 1.46, 27.32], [3.55, 3.03, 26.58], [0.81, 5.62, 26.61], [4.43, 4.8, 26.12], [1.7, 3.88, 26.13], [0.74, 1.43, 24.91], [3.48, 2.21, 24.83], [1.58, 2.99, 24.32], [4.25, 0.41, 24.2], [2.82, 4.59, 23.56], [0.08, 4.08, 23.57], [1.18, 0.51, 22.54], [3.95, 3.09, 22.63], [2.13, 2.21, 22.65], [4.91, 1.43, 22.65]], "largest_force_eV_per_A": 0.015}, "notes_on_the_results": {"warnings": ["The joined cell has rearranged, moving an atom of O in LaCuO₃ by 2.5 Å and an atom of Ti in Ti₂O₃ by 1.6 Å, and another search could end elsewhere.", "The crystals have begun to react or mix, and the values include that. These atoms have lost at least half of their shortest bonds to their own crystal, and are bonded to the other: 4 O of LaCuO₃ (from Cu to Ti) and 1 Ti of Ti₂O₃ (from O to O)."]}, "run_times": ["structure search with the learned potential PET-MAD and D3 (220 atoms): 720 s on 16 vCPUs (AMD EPYC).", "r²SCAN+rVV10 relaxation of a slab in our DFT code, 5 runs (100 to 220 atoms): 137 to 1,717 s each on 16 vCPUs (AMD EPYC, Intel Xeon).", "r²SCAN+rVV10 single point of a slab in our DFT code, 5 runs (100 to 220 atoms): 73 to 611 s each on 16 vCPUs (AMD EPYC)."]}